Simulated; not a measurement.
{"series": "BHOCH(CH2N(CH3)2)(CH3)*, on the clean faces of conductors", "what_changes": "the face", "about": "These values are gathered from the members' own records, and the series may have further members that aren't given here. A pair of members is compared in the methods that have both. The methods disagree on it if two put it in opposite orders, each by more than any stated margin, and it's otherwise too close to tell if one is within that margin. Signs are counted likewise. A percentage is null where the mean size is within the margin. Agreement between methods doesn't show that they're right.", "quantities": [{"quantity": "the energy of BH3(g) + H2O(g) + 5 CH4(g) + NH3(g) → BHOCH(CH2N(CH3)2)(CH3)* + 7.5 H2(g), in eV", "methods_and_checks": ["Plane-wave PAW DFT. rev-vdW-DF2 made the structures and vibrations, from starts that learned potentials proposed, and r²SCAN+rVV10, optB88-vdW and RPBE are single points on those structures. optB88-vdW is close kin to rev-vdW-DF2, so their agreement shows little, and RPBE has no dispersion, so it binds large fragments too weakly. A star marks what is adsorbed. Each fragment is alone in its cell on a clean face, where a film that grows is crowded and rough. Energies are electronic, with no zero-point energy unless they say so. Against 9 binding energies of H, O and small molecules on Ru, Rh and Ir, derived from measurements, the mean absolute error was 0.33 eV (29% of the mean size) in rev-vdW-DF2, 0.49 (43%) in r²SCAN+rVV10, 0.33 (29%) in optB88-vdW and 0.29 (25%) in RPBE. In rev-vdW-DF2, all of them were too strong. RPBE's error is mostly that of NH₃ and two alkanes, which it binds too weakly or not at all. In rev-vdW-DF2, 7 differences between them of over 0.2 eV (0.61 on average) were 25% off, and 100% had the right sign. So rev-vdW-DF2 missed our pass mark (0.2 eV and 25%, with differences under 50% off and 85% right in sign). Trends between faces are barely tested. No measured case had a halogen, a precursor or a large ligand, or was on Mo or a compound."], "members": [{"member": "Cu(111)", "rev-vdW-DF2": 2.24, "r²SCAN+rVV10": 2.42, "optB88-vdW": 2.17, "RPBE": 5.06}, {"member": "Ni(111)", "rev-vdW-DF2": 1.02, "r²SCAN+rVV10": 1.38, "optB88-vdW": 0.97, "RPBE": 4.09}], "agreement": {"margin": 0.05, "all methods but RPBE": {"on_each_member's_sign": {"agree": 2, "disagree": 0}, "on_each_pair's_order": {"agree": 1, "disagree": 0}}, "all methods": {"on_each_member's_sign": {"agree": 2, "disagree": 0}, "on_each_pair's_order": {"agree": 1, "disagree": 0}}, "r²SCAN+rVV10 against rev-vdW-DF2": {"on_each_member's_sign": {"agree": 2, "disagree": 0}, "on_each_pair's_order": {"agree": 1, "disagree": 0}, "mean_difference": 0.27, "mean_absolute_difference_as_percent_of_the_mean_size": 16.6, "mean_absolute_difference_in_changes_between_members_as_percent_of_their_mean_size": 14.8}, "optB88-vdW against rev-vdW-DF2": {"on_each_member's_sign": {"agree": 2, "disagree": 0}, "on_each_pair's_order": {"agree": 1, "disagree": 0}, "mean_difference": -0.06, "mean_absolute_difference_as_percent_of_the_mean_size": 3.7, "mean_absolute_difference_in_changes_between_members_as_percent_of_their_mean_size": 1.6}, "RPBE against rev-vdW-DF2": {"on_each_member's_sign": {"agree": 2, "disagree": 0}, "on_each_pair's_order": {"agree": 1, "disagree": 0}, "mean_difference": 2.94, "mean_absolute_difference_as_percent_of_the_mean_size": 180.7, "mean_absolute_difference_in_changes_between_members_as_percent_of_their_mean_size": 20.5}}}]}